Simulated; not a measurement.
{"formula": "Ce(SO4)(OH)", "space_group": "P2_1/c", "property": "effective masses", "method": {"name": "r²SCAN+U without spin–orbit coupling or phonons, as the bare bands' conductivity masses, averaged over each edge's carriers at 300 K", "program": "The DFT code and BoltzTraP2 26.3.1"}, "notes": ["A carrier's mass is the harmonic mean over directions.", "The distance to the next band is the least at one k-point, among the states within 0.1 eV of the edge.", "A density-of-states mass is that of one band with both spins which would hold as many carriers.", "The moments are held in their order, which a real crystal may have lost at 300 K. Another order, even of nearly the same energy, can halve or double a heavy mass.", "Values are capped at 50 mₑ. A heavier mass is only rough, and the interpolation's noise can make it far too light.", "These masses can depend strongly on the U, and with the same U two codes differed by a quarter in one of our tests. Real carriers in such a crystal may hop as small polarons, which are left out.", "Coordinates of k are in the reciprocal axes of the conventional cell.", "The remaining notes are on the crystal's structure and ground state.", "In our tests on UO₂, CeO₂ and CeF₃, the gap in r²SCAN+U was about 1 to 3 eV too narrow (against the measured gaps in Chen and Kaltsoyannis, J. Phys. Chem. C 126, 11426, 2022; Lukens et al., Chemical Science, 2023; and Itoh et al., Journal of Luminescence, 2009).", "r²SCAN+U can choose the wrong magnetic order, or give one to a crystal that really has none."], "caution": "Some of these results are doubtful; see the notes after them.", "structure": {"cell": {"a": 4.541, "b": 12.606, "c": 7.099, "beta": 111.41}, "sites": [["Ce", "4e", 0.1612, 0.0672, 0.3045], ["H", "4e", 0.2063, 0.6544, 0.9681], ["S", "4e", 0.4024, 0.144, 0.885], ["O", "4e", 0.1993, 0.0684, 0.9478], ["O", "4e", 0.2249, 0.2429, 0.8147], ["O", "4e", 0.2328, 0.5866, 0.0373], ["O", "4e", 0.3072, 0.6652, 0.4422], ["O", "4e", 0.4691, 0.0949, 0.7157]], "relaxed_in": "r²SCAN+U (U = 1 eV on Ce)", "starting_structure": "a measured one from the Crystallography Open Database"}, "values": {"electron_mass_mₑ": "over 50", "electron_masses_by_direction_mₑ": {"at 11° from the normal to the ab plane": "over 50", "at 11° from a": "over 50", "along b": "over 50"}, "electron_density_of_states_mass_mₑ": 31, "effective_density_of_conduction_states_at_300_K_per_cm3": 4.2e+21, "conduction_bottom_at": "Γ", "distance_to_the_next_conduction_band_of_its_spin_eV": 0.0, "distance_to_the_conduction_bottom_of_the_other_spin_eV": 0.75, "hole_mass_mₑ": "over 50", "hole_masses_by_direction_mₑ": {"at 17° from the normal to the ab plane": "over 50", "at 17° from a": "over 50", "along b": "over 50"}, "hole_density_of_states_mass_mₑ": 34, "effective_density_of_valence_states_at_300_K_per_cm3": 5.1e+21, "valence_top_at": "near k = (0.24, 0, −0.43)", "distance_to_the_next_valence_band_of_its_spin_eV": 0.0, "distance_to_the_valence_top_of_the_other_spin_eV": 2.43}, "ground_state": {"method": "r²SCAN+U", "program": "dft", "energy_above_hull_meV_per_atom": 0, "magnetic_order": "ferromagnetic", "kind_of_order_is_decided_in_this_method": false}, "notes_on_the_results": {"notes": ["Electrons, whose edge lies at Γ: 190 mₑ at 11° from the normal to the ab plane, 290 at 11° from a and 440 along b, with a harmonic mean of 270. Their density-of-states mass, that of one band with both spins which would hold as many carriers as all their valleys do, is 30.5 mₑ. At the edge's own wavevector, the next band of its spin lies 0.01 eV higher. Among the states within 0.1 eV of the edge, that vertical distance falls to zero. The other spin's edge lies about 0.75 eV higher.", "The valence band comes within 0.02 eV of its top at Γ too.", "Holes, whose edge lies at a point near k = (0.24, 0, −0.43): 130 mₑ at 17° from the normal to the ab plane, 400 at 17° from a and 770 along b, with a harmonic mean of 260. Their band comes within 0.02 eV of that edge at Γ, where the gap counts as direct. Their density-of-states mass, that of one band with both spins which would hold as many carriers as all their valleys do, is 34.4 mₑ. At the edge's own wavevector, the next band of its spin lies 0.01 eV lower. Among the states within 0.1 eV of the edge, that vertical distance falls to zero. The other spin's edge lies about 2.43 eV lower.", "The gap of these bands, 1.97 eV, is well under HSE06's, 4.63, so their edges may be other states than the real ones, or have other shapes.", "The conduction band may be cerium's 4f, which r²SCAN misplaces.", "The remaining notes are on the crystal's structure and ground state.", "The magnetic order is undecided, since the lowest states are too close to rank with confidence."], "on_the_method": {"known_error": "We have no test on magnets or on bands as narrow as its electrons' and holes', whose masses depend strongly on the functional and the U, and whose real carriers often hop as small polarons."}}, "run_times": {"this_property": ["r²SCAN+U single point with band energies, 5 runs (32 atoms, 96 k-points, spin-polarised): from 2.7 min (bands at 40 k-points) to 5.0 min (bands at 320 k-points) on 16 vCPUs (AMD EPYC), summing to 19 min.", "BoltzTraP2, band interpolation and Boltzmann transport (32 atoms, 16 bands, 54 irreducible k-points): 7 s on 4 vCPUs (AMD EPYC).", "Together these used 5.0 vCPU-hours."]}}